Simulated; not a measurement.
{"formula": "La2Cu3InGe4", "space_group": "P-4m2", "property": "Bader charges", "method": {"name": "r²SCAN, with Bader's analysis of the density", "program": "our DFT code", "known_error": "In our tests on over 100 crystals, our DFT code's and VASP's mean charges of an element differed by 0.01 e in the median, and by about 0.3 e at most, in perchlorates, where our DFT code's match a calculation with all the electrons."}, "notes": ["Sites are numbered by element in the order of the structure's list, and are given only where an element's atoms differ by 0.05 e or more.", "A Bader charge is not an oxidation state: in a salt it's usually smaller, and in an alloy it also counts how the atoms share the space.", "Our own script averages the atoms' charges, and gives any maximum of the density on a bond between two like atoms of a non-metal or metalloid to those atoms.", "Electrons between the atoms, as in an electride, count as an atom's unless the density has a maximum there."], "values": {"mean_charges_e": {"La": 1.53, "Cu": -0.23, "In": 0.25, "Ge": -0.65}, "charges_of_unlike_sites_e": {"Cu1": -0.14, "Cu2": -0.28, "Ge1": -0.44, "Ge2": -0.43, "Ge3": -0.87}, "mean_basin_volumes_Å3": {"La": 22.1, "Cu": 15.2, "In": 20.2, "Ge": 21.0}}, "structure": {"cell": {"a": 4.295, "c": 10.528}, "sites": [["La", "2g", 0, 0.5, 0.2638], ["Cu", "1a", 0, 0, 0], ["Cu", "2g", 0, 0.5, 0.6189], ["In", "1b", 0.5, 0.5, 0], ["Ge", "1c", 0.5, 0.5, 0.5], ["Ge", "1d", 0, 0, 0.5], ["Ge", "2g", 0, 0.5, 0.8473]], "relaxed_in": "r²SCAN", "starting_structure": "a calculated one from the Alexandria database"}, "ground_state": {"method": "r²SCAN", "program": "our DFT code", "energy_above_hull_meV_per_atom": 41, "magnetic_order": "none"}, "run_times": {"this_property": ["Our DFT code, r²SCAN single point with Bader charges (10 atoms, 432 k-points): 80 s on 4 vCPUs (Intel Xeon)."]}}